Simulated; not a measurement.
{"formula": "CaMg2Cl6·12H2O", "space_group": "R-3", "property": "lattice thermal conductivity", "of": {"temperature_K": 300}, "method": {"name": "harmonic phonons by finite displacements in r²SCAN+rVV10", "program": "Our DFT code for the forces and phonopy 4.13 for the interpolation, with our own scripts for the force constants and sums", "known_error": "In our tests of r²SCAN, 11 of 136 crystals with a measured structure had an imaginary mode, and in 7 crystals whose lowest mode was at 20i to 73i cm⁻¹, VASP's lay within 9 cm⁻¹ of it."}, "notes": ["The low modes, which move whole molecules or free atoms against one another, weren't tested against measurement.", "Wavevectors q are in the reciprocal axes of the conventional cell.", "The remaining notes are on the crystal's structure and ground state.", "In a crystal of molecules, the gap in r²SCAN+rVV10 was typically 35 to 45% narrower than by G₀W₀ in our tests."], "caution": "Some of these results are doubtful; see the notes after them.", "structure": {"cell": {"a": 9.974, "c": 17.177}, "sites": [["Ca", "3a", 0, 0, 0], ["Mg", "6c", 0, 0, 0.324], ["O", "18f", 0.0659, 0.1937, 0.3902], ["O", "18f", 0.0747, 0.1915, 0.7457], ["H", "18f", 0.0033, 0.7785, 0.5843], ["H", "18f", 0.0326, 0.1843, 0.7979], ["H", "18f", 0.0482, 0.5574, 0.4111], ["H", "18f", 0.0902, 0.8297, 0.4084], ["Cl", "18f", 0.0735, 0.8232, 0.0939]], "relaxed_in": "r²SCAN+rVV10", "starting_structure": "a measured one from the Crystallography Open Database"}, "values": {"conductivity_W_per_m_K": null}, "ground_state": {"method": "r²SCAN+rVV10", "program": "our DFT code", "energy_above_hull_meV_per_atom": 5, "magnetic_order": "none"}, "notes_on_the_results": {"notes": ["No conductivity was calculated, since the Boltzmann equation needs every phonon to be real.", "There are imaginary modes at 4 of the 4 wavevectors that were calculated. The lowest calculated mode is 229i cm⁻¹ at q = (0, 0, 3/2). It has 81% of its kinetic energy on H and 18% on O. H moves furthest. So the crystal would distort at 0 K, unless zero-point motion prevents it. Heat can make such a structure stable, which harmonic phonons can't show."]}, "run_times": {"this_property": ["Our DFT code, r²SCAN+rVV10 single point, 209 runs: from 7 s (45 atoms, 32 k-points) to 52 s (90 atoms, 16 k-points) on 16 vCPUs, summing to 65 min.", "Our DFT code, r²SCAN DFPT permittivity and Born charges with their ground state (45 atoms, 3×3×3 k-mesh, further k-points of its own for the field's response): 18 s on 16 vCPUs (AMD EPYC).", "phonopy, phonon spectrum and thermal properties from given force constants (45 atoms): 11 s on 4 vCPUs (AMD EPYC).", "phonopy, phonon density of states from given force constants (45 atoms): 5 s on 4 vCPUs (AMD EPYC).", "Together these used 18 vCPU-hours."]}}